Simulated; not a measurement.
{"formula": "NaScTe4", "space_group": "P4/nbm", "property": "electric field gradients and quadrupole couplings", "method": {"name": "r²SCAN+rVV10", "program": "dft", "known_error": "In our tests on 74 crystals, 83 quadrupole couplings of various elements lay typically 10% from the measured ones, and within 25% four times in five, though small ones can be far off."}, "notes": ["The gradients are for atoms at rest. Vzz is the tensor's principal value of largest size. A coupling is the size of eQVzz/h, for the isotope's tabulated quadrupole moment Q (Stone, IAEA, INDC(NDS)-0833, 2021).", "Spin–orbit coupling is left out, which can move the gradients at and beside Te. In our tests it moved some heavy elements' by next to nothing, and Bi's in Bi₂Se₃ by over half."], "caution": "The crystal's structure or ground state is in some doubt; see the notes after the results.", "values": {"sites": {"Na": {"Vzz_1e21_V_per_m2": 0.057, "asymmetry": 0.0, "Vzz_axis": "along c", "isotope": "23Na", "quadrupole_coupling_size_MHz": 0.144, "highest_NQR_line_MHz": 0.072}, "Sc": {"Vzz_1e21_V_per_m2": 1.33, "asymmetry": 0.0, "isotope": "45Sc", "quadrupole_coupling_size_MHz": 7.05, "highest_NQR_line_MHz": 1.51}, "Te": {"Vzz_1e21_V_per_m2": 66.9, "asymmetry": 0.34}}}, "structure": {"origin_choice": 2, "cell": {"a": 6.64, "c": 7.82}, "sites": [["Na", "2a", 0.25, 0.25, 0], ["Sc", "2b", 0.25, 0.25, 0.5], ["Te", "8m", 0.1008, 0.8992, 0.2766]], "relaxed_in": "r²SCAN+rVV10", "starting_structure": "a calculated one from the Alexandria database"}, "ground_state": {"method": "r²SCAN+rVV10", "program": "dft", "energy_above_hull_meV_per_atom": 55, "magnetic_order": "none"}, "notes_on_the_results": {"notes": ["The remaining notes are on the crystal's structure and ground state.", "In r²SCAN+rVV10, a gap as narrow as this crystal's is often half the real one, or less.", "Spin–orbit coupling takes the ground state's density of states at the Fermi level from 0.00 to 0.10 per eV per atom."]}, "run_times": {"this_property": ["r²SCAN+rVV10 single point with electric field gradients (12 atoms, 588 k-points): 19 s on 16 vCPUs (Intel Xeon).", "r²SCAN+rVV10 single point with electric field gradients (12 atoms, 256 k-points): 36 s on 4 vCPUs (Intel Xeon).", "Together these used 7.5 vCPU-minutes."]}}